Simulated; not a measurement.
{"formula": "MnZnSn4", "space_group": "I4/mcm", "property": "Bader charges", "method": {"name": "r²SCAN, with Bader's analysis of the density", "program": "our DFT code", "known_error": "In our tests on over 100 crystals, our DFT code's and VASP's mean charges of an element differed by 0.01 e in the median, and by about 0.3 e at most, in perchlorates, where our DFT code's match a calculation with all the electrons."}, "notes": ["A Bader charge is not an oxidation state: in a salt it's usually smaller, and in an alloy it also counts how the atoms share the space.", "Our own script averages the atoms' charges, and gives any maximum of the density on a bond between two like atoms of a non-metal or metalloid to those atoms.", "Electrons between the atoms, as in an electride, count as an atom's unless the density has a maximum there.", "The values leave out spin–orbit coupling.", "The remaining notes are on the crystal's structure and ground state.", "r²SCAN puts grey tin, the reference for Sn, about 0.1 eV per atom too far below white tin, the metal (against the real difference in Mehl et al., arXiv:2010.07168). So a metal's formation energy can be about 0.1 eV too high for each Sn atom, as our fit to measured intermetallics also finds, with a wide scatter. That changes its energy above the hull only where elemental Sn is a competing phase.", "r²SCAN can give a metal moments that are too large, or that the real one lacks, and can choose the wrong order."], "structure": {"cell": {"a": 6.902, "c": 11.245}, "sites": [["Mn", "4a", 0, 0, 0.25], ["Zn", "4c", 0, 0, 0], ["Sn", "16l", 0.157, 0.657, 0.1358]], "relaxed_in": "r²SCAN", "starting_structure": "a calculated one from the Alexandria database"}, "values": {"mean_charges_e": {"Mn": 0.32, "Zn": 0.01, "Sn": -0.08}, "mean_basin_volumes_Å3": {"Mn": 14.4, "Zn": 17.0, "Sn": 25.6}}, "ground_state": {"method": "r²SCAN", "program": "our DFT code", "energy_above_hull_meV_per_atom": 138, "magnetic_order": "antiferromagnetic"}, "run_times": {"this_property": ["Our DFT code, r²SCAN single point with Bader charges (12 atoms, 300 k-points, spin-polarised): 40 s on 16 vCPUs (Intel Xeon)."]}}